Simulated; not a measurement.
{"formula": "C17H11N5O2", "space_group": "P-1", "property": "orbital make-up of the electronic states", "method": {"name": "r²SCAN+rVV10, with Löwdin's projections of the states", "program": "our DFT code", "known_error": "In our tests on 61 crystals, our DFT code and VASP agreed within 0.05 eV on a centre and 1 point on a share nine times in ten, but another choice of orbitals often changes a share by 10 to 60% of itself, and typically moves a centre by 0.1 eV, or by 0.3 for an early metal's d and 0.7 for a metal's p."}, "notes": ["Our DFT code projects the states on free atoms' orbitals, made orthogonal by Löwdin's method, and our own script averages over energy, so counts and shares are approximate.", "A shell's centre is the mean energy of the middle 80% of its filled states, over all its element's atoms, and its marks are the means around their 10% and 90% points. Its count includes its share of the bonds, so a formally empty shell has one too.", "What a shell has below the lowest energy that is counted, as in the 2s bands of N, O and F, is left out, so its count can be short.", "Energies are from the valence-band top, and states are counted down to −12 eV. A shell may have gaps between its marks, so its centre is a mean and needn't be a level. Weight in a distant band can pull a mark far out, and the centre too.", "The shares of the highest filled and the lowest empty state are means over any states that are degenerate with them. Those within 0.3 eV can differ, since a flatter band nearby can outweigh that state.", "The rest of the states lies in shells that aren't named, such as most elements' outer s, or in no orbital, as between the atoms."], "caution": "The crystal's structure or ground state is in some doubt; see the notes after the results.", "values": {"filled_shells": {"C 2p": {"electrons_per_atom": 2.7, "centre_eV": -5.15, "lower_mark_eV": -9.6, "upper_mark_eV": -1.5}, "H 1s": {"electrons_per_atom": 0.7, "centre_eV": -6.06, "lower_mark_eV": -9.8, "upper_mark_eV": -3.5}, "O 2p": {"electrons_per_atom": 4.4, "centre_eV": -3.87, "lower_mark_eV": -8.7, "upper_mark_eV": -1.7}, "N 2p": {"electrons_per_atom": 2.8, "centre_eV": -4.92, "lower_mark_eV": -9.1, "upper_mark_eV": -1.1}}, "shares_within_0.3_eV_of_the_valence_band_top_percent": {"C 2p": 73, "N 2p": 23, "O 2p": 3, "the rest": 1}, "shares_within_0.3_eV_of_the_conduction_band_bottom_percent": {"C 2p": 43, "O 2p": 31, "N 2p": 23, "the rest": 3}, "shares_of_the_highest_filled_state_percent": {"C 2p": 70, "N 2p": 26, "O 2p": 3, "the rest": 1}, "shares_of_the_lowest_empty_state_percent": {"C 2p": 43, "O 2p": 33, "N 2p": 22, "the rest": 3}}, "structure": {"cell": {"a": 6.81, "b": 7.52, "c": 14.383, "alpha": 74.25, "beta": 82.62, "gamma": 69.39}, "sites": [["C", "2i", 0.1407, 0.4425, 0.1858], ["C", "2i", 0.1632, 0.7287, 0.056], ["C", "2i", 0.1686, 0.2448, 0.2158], ["C", "2i", 0.1879, 0.5246, 0.0894], ["C", "2i", 0.2403, 0.5532, 0.4712], ["C", "2i", 0.2436, 0.1259, 0.15], ["C", "2i", 0.2431, 0.5361, 0.5701], ["C", "2i", 0.2599, 0.4041, 0.0233], ["C", "2i", 0.2724, 0.3922, 0.4343], ["C", "2i", 0.2744, 0.3545, 0.6333], ["C", "2i", 0.2867, 0.2041, 0.0541], ["C", "2i", 0.2963, 0.213, 0.4983], ["C", "2i", 0.2955, 0.1904, 0.5986], ["C", "2i", 0.2952, 0.9492, 0.7573], ["C", "2i", 0.2996, 0.5009, 0.9267], ["C", "2i", 0.3142, 0.9986, 0.66], ["C", "2i", 0.313, 0.7529, 0.8091], ["H", "2i", 0.0839, 0.5369, 0.2355], ["H", "2i", 0.1073, 0.8222, 0.1062], ["H", "2i", 0.1346, 0.1783, 0.2903], ["H", "2i", 0.2224, 0.663, 0.5967], ["H", "2i", 0.2687, 0.9705, 0.176], ["H", "2i", 0.2802, 0.4091, 0.3571], ["H", "2i", 0.2637, 0.0552, 0.8003], ["H", "2i", 0.2844, 0.3409, 0.7096], ["H", "2i", 0.3132, 0.0872, 0.4712], ["H", "2i", 0.339, 0.1137, 0.0026], ["H", "2i", 0.3408, 0.8847, 0.6223], ["O", "2i", 0.1758, 0.886, 0.4364], ["O", "2i", 0.1993, 0.7535, 0.3173], ["N", "2i", 0.2004, 0.8176, 0.968], ["N", "2i", 0.2037, 0.743, 0.404], ["N", "2i", 0.2675, 0.6985, 0.9062], ["N", "2i", 0.3628, 0.438, 0.8468], ["N", "2i", 0.3709, 0.5949, 0.7741]], "relaxed_in": "r²SCAN+rVV10", "starting_structure": "a measured one from the Crystallography Open Database"}, "ground_state": {"method": "r²SCAN+rVV10", "program": "our DFT code", "energy_above_hull_meV_per_atom": 351, "magnetic_order": "none"}, "notes_on_the_results": {"notes": ["The remaining notes are on the crystal's structure and ground state.", "In our tests on crystals of molecules, so narrow a gap in r²SCAN+rVV10 was typically 25 to 40% narrower than HSE06's, which may itself be too narrow."]}, "run_times": {"this_property": ["Our DFT code, r²SCAN+rVV10 single point with density of states (70 atoms, 48 k-points, 288-point k-mesh for the density of states): 3.9 min on 16 vCPUs (AMD EPYC)."]}}